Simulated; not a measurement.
{"formula": "Cu2NiO4", "space_group": "I4_1/a", "property": "Raman spectrum", "method": {"name": "harmonic modes at Γ, from force constants by displacements in r²SCAN+U", "program": "The DFT code, with our own scripts for the modes and their symmetries", "known_error": "In our tests on 11 magnets with a gap, ten of them with a U, half of 62 measured Raman lines were met within 1.2%, and nine in ten within 3.8%."}, "notes": ["Only a few kinds of bond are examined in naming a mode's motion, so it may also stretch others.", "Scattering by magnons is left out.", "Wavevectors q are in the reciprocal axes of the conventional cell.", "The remaining notes are on the crystal's structure and ground state.", "r²SCAN binds monovalent Cu in oxides too weakly against divalent Cu and the metal, by about 0.1 eV for each Cu atom in our test against measurement. So it makes Cu₂O unstable against CuO and Cu, though the real one is stable.", "In our tests on oxides of divalent Mn or Ni, the gap in r²SCAN with a U was mostly too narrow, by up to 1.8 eV.", "r²SCAN+U can choose the wrong magnetic order, or give one to a crystal that really has none."], "caution": "Some of these results are doubtful; see the notes after them.", "structure": {"origin_choice": 2, "cell": {"a": 5.286, "c": 9.634}, "sites": [["Cu", "8c", 0, 0, 0], ["Ni", "4b", 0, 0.25, 0.625], ["O", "16f", 0.1758, 0.0471, 0.8383]], "relaxed_in": "r²SCAN+U (U = 2.4 eV on Ni)", "starting_structure": "a calculated one from the Materials Project"}, "values": {"lines_allowed_by_symmetry": 11, "strongest_line_cm-1": null, "strongest_line_percent_of_area": null, "strongest_line_efficiency_1e-9_per_cm_per_sr": null, "total_efficiency_1e-9_per_cm_per_sr": null, "lines": [{"frequency_cm-1": 132, "symmetry": "Bg", "kinetic_energy_and_motion": "Ni 98%"}, {"frequency_cm-1": 149, "symmetry": "Eg", "kinetic_energy_and_motion": "Ni 79%, O 21%"}, {"frequency_cm-1": 248, "symmetry": "Ag", "kinetic_energy_and_motion": "O 100%"}, {"frequency_cm-1": 324, "symmetry": "Eg", "kinetic_energy_and_motion": "O 79%, Ni 21%"}, {"frequency_cm-1": 373, "symmetry": "Bg", "kinetic_energy_and_motion": "O 99%"}, {"frequency_cm-1": 480, "symmetry": "Bg", "kinetic_energy_and_motion": "O 99%"}, {"frequency_cm-1": 494, "symmetry": "Eg", "kinetic_energy_and_motion": "O 99%"}, {"frequency_cm-1": 517, "symmetry": "Ag", "kinetic_energy_and_motion": "O 100%; stretches Cu–O"}, {"frequency_cm-1": 574, "symmetry": "Ag", "kinetic_energy_and_motion": "O 100%; stretches Cu–O"}, {"frequency_cm-1": 602, "symmetry": "Eg", "kinetic_energy_and_motion": "O 100%; stretches Cu–O"}, {"frequency_cm-1": 665, "symmetry": "Bg", "kinetic_energy_and_motion": "O 100%; stretches Cu–O"}], "optical_modes_by_where_symmetry_allows_them": {"Raman": "3Ag + 4Bg + 4Eg", "infrared": "6Au + 6Eu", "neither Raman nor infrared": "6Bu"}}, "ground_state": {"method": "r²SCAN+U", "program": "dft", "energy_above_hull_meV_per_atom": 76, "magnetic_order": "antiferromagnetic"}, "notes_on_the_results": {"notes": ["The lines' areas aren't calculated. The DFT code gives a magnet's only in a GGA, and in PBEsol without a U this one has no gap, or almost none.", "Its harmonic spectrum, by frozen waves, has a mode of 68i cm⁻¹ at the zone-boundary point q = (0, 0, 1), so the crystal may distort at 0 K, and all of this is for the undistorted structure."]}, "run_times": {"this_property": ["r²SCAN+U finite-difference Γ-point phonons with their ground state (14 atoms, 6×6×6 k-mesh, spin-polarised): 7.5 min on 16 vCPUs (AMD EPYC).", "PBEsol single point (14 atoms, 75 k-points, spin-polarised): 13 s on 4 vCPUs (Intel Xeon).", "Together these used 2.0 vCPU-hours."]}}